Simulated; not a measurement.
{"formula": "Ti2Mo3Si3", "space_group": "Ibam", "property": "relaxed structure and formation energy", "method": {"name": "r²SCAN", "program": "dft", "known_error": "On alloys and other crystals with few anions or none in our tests, it missed measured formation enthalpies by 0.05 eV per atom and volumes by 1.5% on average. Its competing phases and elements may have used any of our builds. Put on one zero, their energies agreed within 0.13 meV per atom in nine of ten, but about one magnetic run in fifty ended in another state."}, "notes": ["A learned potential took the relaxation's first steps, and DFT finished it. No distortion of lower symmetry was looked for, except any that an order of spins or orbitals brings, so the crystal may be unstable against one.", "The hull is built from a list of measured and predicted phases of these elements, in the same method. Most of those were relaxed by a learned potential and then loosely by DFT, which in a few left the potential's cell as it was.", "In our tests the cohesive energies of 22 transition metals missed by 0.4 eV per atom on average, and a compound carries its elements' errors in proportion.", "The states at the Fermi level are averaged over about 0.1 eV.", "A label such as Mo1 counts that element's sites, in the structure's order.", "The formation energy is relative to ω-Ti (lower in r²SCAN than its usual form), bcc Mo and diamond Si."], "structure": {"cell": {"a": 9.719, "b": 9.671, "c": 4.937}, "sites": [["Ti", "8j", 0.0794, 0.2747, 0], ["Mo", "4a", 0, 0, 0.25], ["Mo", "8j", 0.2172, 0.5767, 0], ["Si", "4b", 0.5, 0, 0.25], ["Si", "8j", 0.1634, 0.835, 0]], "relaxed_in": "r²SCAN", "before_relaxation": {"source": "a guess, made by putting other elements into another crystal's structure, and relaxing or resizing it with learned potentials", "space_group": "Ibam", "cell": {"a": 9.688, "b": 9.701, "c": 4.947}, "sites": [["Ti", "8j", 0.0816, 0.274, 0], ["Mo", "4a", 0, 0, 0.25], ["Mo", "8j", 0.2173, 0.5765, 0], ["Si", "4b", 0.5, 0, 0.25], ["Si", "8j", 0.1629, 0.8342, 0]]}}, "values": {"formation_energy_eV_per_atom": -0.618, "energy_above_hull_meV_per_atom": 14, "cohesive_energy_eV_per_atom": 5.65, "band_gap_eV": 0.0, "states_at_fermi_level_per_eV_per_atom": 0.55, "unenhanced_sommerfeld_coefficient_mJ_per_K2_per_mol_of_atoms": 1.29, "density_g_per_cm3": 6.7, "volume_Å3_per_atom": 14.5, "magnetic_order": "none", "dimensions_of_bonding": 3, "is_polar": false, "nearest_neighbours_Å": {"Mo–Mo": 2.47, "Si–Si": 2.47, "Mo–Si": 2.55, "Ti–Si": 2.57}, "neighbours": {"Ti": "6 Si at 2.57 to 2.81 Å, 7 Mo at 2.75 to 3.22 Å and 2 Ti at 2.91 Å", "Mo1": "6 Mo (2 at 2.47 and 4 at 3.10 Å), 4 Si at 2.57 Å and 4 Ti at 3.03 Å", "Mo2": "6 Si (3 at 2.55, 1 at 2.61 and 2 at 2.86 Å), 5 Ti (1 at 2.75 and 4 at 3.15 to 3.22 Å) and 4 Mo (2 at 2.88 and 2 at 3.10 Å)", "Si1": "2 Si at 2.47 Å, 4 Mo at 2.55 Å and 4 Ti at 2.62 Å", "Si2": "6 Mo at 2.55 to 2.86 Å and 4 Ti (1 at 2.57, 1 at 2.59 and 2 at 2.81 Å)"}, "lowest_mixture_of_other_formulas": [{"formula": "Ti2MoSi2", "space_group": "P4/mbm", "share_of_atoms": 0.588, "formation_energy_eV_per_atom": -0.751, "structure_is_from": "Alexandria"}, {"formula": "Mo5Si3", "space_group": "I4/mcm", "share_of_atoms": 0.294, "formation_energy_eV_per_atom": -0.399, "structure_is_from": "the Materials Project"}, {"formula": "TiMo5Si2", "space_group": "P-4m2", "share_of_atoms": 0.118, "formation_energy_eV_per_atom": -0.439, "structure_is_by_analogy": true}], "energy_above_that_mixture_meV_per_atom": -7}, "notes_on_the_results": {"notes": ["The crystal lies 14 meV per atom above another structure of this formula, one from our own calculations in space group P1. That structure has a formation energy of −0.632 eV per atom and 14.4 Å³ per atom, and is listed with 16 atoms in its primitive cell. On its own mesh of k-points, that structure's gap is zero in r²SCAN.", "The relaxed crystal is itself among the listed phases, one built by analogy with a form of W₂Mo₃Si₃.", "No lower state came from starting with parallel or opposed spins."]}, "run_times": {"relaxation_and_ground_state": ["The learned potential PET-MAD, first guess at the structure, which DFT may not use (16 atoms): 10 s on 4 vCPUs (Intel Xeon).", "r²SCAN single point, 2 runs (16 atoms): 14 s (144 k-points, light settings) and 19 s (45 k-points, spin-polarised) on 4 vCPUs (AMD EPYC).", "r²SCAN single point, 9 runs: from 6 s (16 atoms, 144 k-points, spin-polarised, light settings) to 34 s (32 atoms, 72 k-points, spin-polarised, light settings) on 16 vCPUs (AMD EPYC), summing to 2.1 min.", "r²SCAN relaxation (16 atoms, 160 k-points, 6 steps): 14 s on 16 vCPUs (AMD EPYC).", "r²SCAN single point with band energies (16 atoms, 180 k-points, bands at 204 k-points): 18 s on 16 vCPUs (AMD EPYC).", "Together these used 45 vCPU-minutes."]}}